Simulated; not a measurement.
{"film": "amorphous SiBCN with 8% H", "gas": "CO", "method": "Plane-wave PAW DFT in VASP 6.6.1, at Γ, in fixed periodic cells with one neutral molecule or atom of the gas. The learned potential PET-MAD-S 1.6, with D3, proposed the sites and paths, and chose the optimiser's steps. Any structure here was then relaxed on r²SCAN+rVV10's own forces, with a cutoff of 400 eV and VASP's standard PAW datasets for most non-metals. Those settings also gave the vibrations, and leave multiple bonds such as N₂'s about 1% too long. Energies are single points at those structures, with more accurate datasets and a cutoff of 600 eV, in r²SCAN+rVV10, rev-vdW-DF2, PBE0-D3(BJ) and r²SCAN. The last lacks long-range dispersion, and any of them may prefer another site or path than the first's. Spin is assumed to be absent. Energies have no zero-point or thermal term, unless they say so.", "cells": "The film is modelled by 5 periodic cells, with no surface, which were chosen from 12 for a low energy and a wide gap. Each was built from chosen groups, with no dangling bond, by Wooten, Winer and Weaire's bond switching on our own rough springs, at a chosen 2.3 g/cm³, so its chemistry is assumed, and a deposited film has more defects. The learned potential PET-MAD-S 1.6 then relaxed each, with or without a brief anneal, and kept whichever of 20 or more local disturbances lowered it, and r²SCAN+rVV10 relaxed it to zero stress. Relaxing them broke a few bonds in four of the five, so their gaps may be those of defects. This case tried 5 of them, with their atoms relaxed again in VASP.", "check_against_measurements": "This case has no verdict of its own. r²SCAN+rVV10's medians, with zero-point energy, were compared with measurements by marks that were set beforehand. For He, Ne, H₂, O₂, Ar and N₂ in plain, melt-quenched amorphous SiO₂ they're 0.07 eV from silica glass's heats of solution on average, and five bind too strongly. That passes the mark of 0.1 eV, but is 64% of their mean size, so it shows little more than that they're small. SiO₂ of ordinary density that was built by bond switching does the same.", "known_errors": "These are in r²SCAN+rVV10, with percentages of the values' mean size. A case's cells scatter by 0.12 eV (33%) on average, as a standard deviation, so a median of five is itself rough. In cells of 22 films, nearly all of light elements, eight k-points, relaxing at the final settings, or single points in a second code (our DFT code) each moved the value by at most 0.006 eV (under 2%) on average, as did eight copies of the cell with one molecule, in the learned potential. A harder search from another seed found a site more than 0.05 eV lower in 1 of 30 cells, by 0.38 eV (57% of that one).", "film_alone": {"atoms_in_a_cell": {"Si": 28, "B": 24, "N": 54, "C": 8, "H": 10}, "density_g_per_cm3": 2.39, "median_gap_at_Γ_eV": {"r²SCAN+rVV10": 2.67, "rev-vdW-DF2": 2.27, "PBE0-D3(BJ)": 4.09, "r²SCAN": 2.69}}, "definitions": "A cell's energy of solution is that of moving one molecule or atom from the vacuum to the lowest site found in that cell, and is negative where it binds. The gas has to stay whole, with no new covalent bond, though it may bind to a metal's ion, and H₂O, NH₃, HF and H₂ to any cation. The potential relaxed it from dozens of starts in each cell, and r²SCAN+rVV10 from the lowest few of those. A real film also has rare sites that cells so small lack, which could hold the first of a gas more tightly. The gas's vibrations are harmonic, with the film held. One whose force constant is negative or under 0.05 eV/Å² is listed as soft, and is raised to that wherever it's used. The film's strain energy is that of its atoms as they stand, with the gas taken away, minus the relaxed film's. Two of the film's atoms count as bonded up to 0.33 Å beyond their covalent radii's sum, but not a metal to a metal, Si or Ge, nor two cations that only share an edge. A bond is listed as broken or made only if their distance also changes by more than 0.5 Å.", "cells_with_a_value": 5, "doubts": ["Some of these results are doubtful; see the notes after them."], "free_gas_in_r²SCAN+rVV10": {"bonds_Å": [1.135], "wavenumbers_per_cm": [2190]}, "median_energy_of_solution_eV": {"r²SCAN+rVV10": -0.43, "rev-vdW-DF2": -0.4, "PBE0-D3(BJ)": -0.45, "r²SCAN": -0.16}, "methods_with_dispersion_agree": {"on_the_sign": true, "spread_eV": 0.05, "as_a_percent_of_r²SCAN+rVV10's": 12}, "r²SCAN+rVV10's_median_with_the_gas's_zero-point_energy_eV": -0.41, "by_cell": {"cell 1": {"energy_above_the_free_gas_eV": {"r²SCAN+rVV10": -0.68, "rev-vdW-DF2": -0.62, "PBE0-D3(BJ)": -0.58, "r²SCAN": -0.37}, "r²SCAN+rVV10": {"zero-point_energy_above_the_free_gas's_eV": 0.07, "gas's_wavenumbers_per_cm": [60, 150, 240, 290, 400, 2160], "gas's_bonds_Å": [1.137], "nearest_contacts_Å": "C···Si 2.05, C···N 2.61, C···N 2.76, C···N 2.76, C···N 2.87, C···B 2.96", "gas's_Bader_charge": -0.14, "from_its_centre_to_the_untouched_film's_nearest_atom_Å": 2.75, "film's_largest_move_Å": "B 0.71", "film's_strain_energy_eV": 0.44, "film's_bonds_changed": {"broken": {"Si–N": 1}, "made": {"B–N": 1}}, "gas's_atoms_from_its_centre_Å": "O -0.06 -0.37 0.31; C 0.08 0.49 -0.42", "film's_atoms_within_4_Å_of_that_centre": "Si -0.04 1.90 -1.91; N 2.14 1.70 0.65; N -2.24 -0.67 -1.95; N -1.86 2.13 -1.52; B 2.21 0.23 -2.45; N 1.63 1.57 -2.44; N -3.22 0.82 0.38; Si -3.30 -0.61 -0.65; N 0.48 3.30 -0.88; B -1.62 -1.95 -2.34; H 0.07 -2.04 2.88; B 2.31 1.69 2.10; N 3.26 0.04 -1.50; C -0.67 0.92 -3.44; N -3.02 -2.02 0.30; N 1.03 -1.75 3.06; Si -2.32 0.94 -2.72; Si 3.43 1.36 -0.48; C 1.41 1.31 3.23; Si 2.00 3.30 -0.08; Si -3.00 2.52 -0.27; N -0.63 -2.00 -3.36"}}, "cell 2": {"energy_above_the_free_gas_eV": {"r²SCAN+rVV10": -0.45, "rev-vdW-DF2": -0.4, "PBE0-D3(BJ)": -0.45, "r²SCAN": -0.16}, "r²SCAN+rVV10": {"zero-point_energy_above_the_free_gas's_eV": 0.04, "gas's_wavenumbers_per_cm": [70, 90, 130, 160, 190, 2200], "gas's_bonds_Å": [1.133], "nearest_contacts_Å": "C···H 2.69, C···Si 2.84, C···N 3.06, C···N 3.08, O···N 3.09, C···N 3.10", "gas's_Bader_charge": -0.03, "from_its_centre_to_the_untouched_film's_nearest_atom_Å": 3.12, "film's_largest_move_Å": "Si 0.04", "film's_strain_energy_eV": 0.03, "film's_bonds_changed": "none", "gas's_atoms_from_its_centre_Å": "O -0.06 0.45 -0.17; C 0.08 -0.60 0.23", "film's_atoms_within_4_Å_of_that_centre": "H -0.10 -2.98 -1.01; N 0.84 -0.37 3.18; N -0.48 -0.06 -3.28; N -1.66 0.54 2.92; Si -0.73 -0.91 3.27; Si 0.31 -3.17 1.41; N 1.38 2.88 -1.43; N 2.24 0.19 -2.68; N -1.81 2.88 -1.08; N -0.95 -2.47 2.48; N -0.15 -3.64 -0.23; N 1.97 -2.51 1.88; B -0.77 1.29 -3.42; Si 2.32 -1.05 2.76; N -1.16 3.17 1.71; H 3.65 -0.01 1.10; Si 1.81 1.93 -2.80; N -3.12 -0.84 -2.12; Si -0.31 3.56 -1.59; N 3.33 0.23 2.04; N 0.66 2.02 3.32; Si -1.03 2.16 3.17"}}, "cell 3": {"energy_above_the_free_gas_eV": {"r²SCAN+rVV10": -0.42, "rev-vdW-DF2": -0.43, "PBE0-D3(BJ)": -0.43, "r²SCAN": -0.15}, "r²SCAN+rVV10": {"zero-point_energy_above_the_free_gas's_eV": 0.02, "gas's_wavenumbers_per_cm": ["soft", 50, 60, 80, 120, 2180], "gas's_bonds_Å": [1.137], "nearest_contacts_Å": "C···H 2.68, C···H 2.82, O···H 3.19, O···H 3.24, O···H 3.31, C···H 3.35", "gas's_Bader_charge": -0.02, "from_its_centre_to_the_untouched_film's_nearest_atom_Å": 3.24, "film's_largest_move_Å": "H 0.04", "film's_strain_energy_eV": 0.0, "film's_bonds_changed": "none", "gas's_atoms_from_its_centre_Å": "O -0.04 -0.48 0.04; C 0.05 0.64 -0.06", "film's_atoms_within_4_Å_of_that_centre": "H -0.67 2.06 -2.39; H -0.52 3.26 -0.02; H 0.21 0.70 3.29; H -2.64 -2.32 0.08; N 3.15 0.01 1.60; N 2.60 -2.50 0.58; H 0.87 -3.48 -0.82; B 3.09 -1.90 -0.65; H 1.83 -3.15 0.68; N 1.08 1.21 3.46; N -2.86 2.31 1.07; N -2.37 -2.91 0.87; N 2.30 1.61 -2.65; H -0.13 -0.33 -3.86; B -2.26 -2.31 2.19; N 2.75 -1.94 -2.07"}}, "cell 4": {"energy_above_the_free_gas_eV": {"r²SCAN+rVV10": -0.33, "rev-vdW-DF2": -0.26, "PBE0-D3(BJ)": -0.33, "r²SCAN": -0.01}, "r²SCAN+rVV10": {"zero-point_energy_above_the_free_gas's_eV": 0.04, "gas's_wavenumbers_per_cm": [80, 100, 130, 160, 220, 2130], "gas's_bonds_Å": [1.141], "nearest_contacts_Å": "C···H 2.39, O···H 2.55, O···H 2.69, C···N 2.82, O···H 2.96, C···N 3.04", "gas's_Bader_charge": -0.05, "from_its_centre_to_the_untouched_film's_nearest_atom_Å": 2.71, "film's_largest_move_Å": "N 0.06", "film's_strain_energy_eV": 0.01, "film's_bonds_changed": "none", "gas's_atoms_from_its_centre_Å": "O -0.47 0.03 0.14; C 0.62 -0.04 -0.19", "film's_atoms_within_4_Å_of_that_centre": "H 0.42 1.75 2.02; H -2.13 -1.80 -0.48; H 0.89 0.03 2.78; N 0.19 0.77 -2.85; H 2.88 -0.30 -0.92; N 1.46 -0.84 2.62; N -0.61 2.74 -1.43; B 0.34 2.12 -2.34; N 0.55 -2.96 1.01; Si 0.34 -2.07 2.42; N -1.35 -1.87 2.38; N 0.22 1.55 2.99; Si -0.37 -3.41 -0.39; N -2.02 -2.81 -0.57; B -1.21 0.43 -3.28; B -2.19 2.56 1.17; N 0.81 -3.14 -1.69; H -1.34 -2.31 -2.50; N -2.43 0.97 -2.62; N 1.62 3.37 -0.24; Si -0.07 3.74 -0.13; N -1.01 3.42 1.30; B 0.65 -2.34 -2.92; N -2.62 1.71 2.20; Si -1.45 1.41 3.36; B -2.40 -1.13 2.92; N 3.88 -0.08 -0.92"}}, "cell 5": {"energy_above_the_free_gas_eV": {"r²SCAN+rVV10": -0.43, "rev-vdW-DF2": -0.4, "PBE0-D3(BJ)": -0.45, "r²SCAN": -0.17}, "r²SCAN+rVV10": {"zero-point_energy_above_the_free_gas's_eV": 0.03, "gas's_wavenumbers_per_cm": [30, 50, 90, 130, 150, 2150], "gas's_bonds_Å": [1.139], "nearest_contacts_Å": "O···H 2.79, O···H 3.00, C···N 3.17, O···H 3.20, C···N 3.32, C···N 3.36", "gas's_Bader_charge": -0.04, "from_its_centre_to_the_untouched_film's_nearest_atom_Å": 3.14, "film's_largest_move_Å": "N 0.07", "film's_strain_energy_eV": 0.0, "film's_bonds_changed": "none", "gas's_atoms_from_its_centre_Å": "O -0.15 0.45 -0.10; C 0.21 -0.60 0.13", "film's_atoms_within_4_Å_of_that_centre": "H -2.51 1.66 0.79; H -3.22 -0.38 -0.52; N 3.14 0.80 -0.55; N -1.99 -1.56 2.20; H -1.89 2.66 -1.15; Si 3.30 0.60 1.19; N -3.38 1.26 0.44; N 2.78 -0.56 2.35; Si -2.84 -2.28 0.82; B 0.12 0.30 3.73; N -1.78 -3.31 -0.02; N -3.45 -1.36 -0.64; N -1.23 0.73 3.51; Si -0.64 -2.39 3.02; N 0.53 -2.66 -2.81; N 2.70 2.16 1.86; H 0.15 3.55 1.69"}}}, "notes_on_the_results": {"doubts": ["The gas broke up or bonded to the film in 171 of the learned potential's 718 relaxations to a site. Those runs are left out. Many starts force it into tight places, so that share isn't a likelihood. Such a reaction could hold it more tightly, or carry it through in another form.", "At cell 1's lowest site, the film has settled 0.04 eV below its first form, even with the gas taken out, so that energy counts from the settled film."]}, "run_times": ["r²SCAN+rVV10 relaxation and vibrations of the free gas, in VASP (2 atoms): 667 s on 16 vCPUs (AMD EPYC).", "single points in r²SCAN+rVV10, then rev-vdW-DF2, then r²SCAN, then PBE0-D3(BJ), in VASP, 16 runs (2 to 126 atoms): 187 to 1,472 s each on 16 vCPUs (AMD EPYC, Intel Xeon).", "r²SCAN+rVV10 relaxation of the film alone, in VASP, 6 runs (124 atoms): 172 to 409 s each on 16 vCPUs (AMD EPYC, Intel Xeon).", "the search for sites and paths with the learned potential PET-MAD-S 1.6, 5 runs (126 atoms): 1,650 to 4,817 s each on 16 vCPUs (AMD EPYC).", "r²SCAN+rVV10 relaxation of the gas at a site, in VASP, 12 runs (126 atoms): 147 to 899 s each on 16 vCPUs (AMD EPYC, Intel Xeon).", "r²SCAN+rVV10 search for the saddle at a top, in VASP, 7 runs (126 atoms): 370 to 1,334 s each on 16 vCPUs (AMD EPYC, Intel Xeon).", "r²SCAN+rVV10 relaxations from both sides of the highest top, in VASP, 4 runs (126 atoms): 1,014 to 2,319 s each on 16 vCPUs (AMD EPYC).", "single points in r²SCAN+rVV10, in VASP, 9 runs (124 atoms): 149 to 325 s each on 16 vCPUs (AMD EPYC, Intel Xeon).", "r²SCAN+rVV10 vibrations of the gas in the held film, in VASP, 9 runs (126 atoms): 459 to 1,017 s each on 16 vCPUs (AMD EPYC, Intel Xeon)."]}